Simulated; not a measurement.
{"formula": "Rb", "space_group": "Fm-3m", "property": "Bader charges", "method": {"name": "r²SCAN, with Bader's analysis of the density", "program": "our DFT code", "known_error": "In our tests on over 100 crystals, our DFT code's and VASP's mean charges of an element differed by 0.01 e in the median, and by about 0.3 e at most, in perchlorates, where our DFT code's match a calculation with all the electrons."}, "notes": ["A Bader charge is not an oxidation state: in a salt it's usually smaller, and in an alloy it also counts how the atoms share the space.", "Our own script averages the atoms' charges, and gives any maximum of the density on a bond between two like atoms of a non-metal or metalloid to those atoms.", "Electrons between the atoms, as in an electride, count as an atom's unless the density has a maximum there."], "values": {"mean_charges_e": {"Rb": 0.04}, "mean_basin_volumes_Å3": {"Rb": 92.5}, "electrons_outside_the_atoms_per_formula_unit": 0.04}, "structure": {"cell": {"a": 7.252}, "sites": [["Rb", "4a", 0, 0, 0]], "relaxed_in": "r²SCAN", "starting_structure": "a calculated one from the Materials Cloud three-dimensional crystals database, as copied in the data set Massive Atomic Diversity"}, "ground_state": {"method": "r²SCAN", "program": "our DFT code", "energy_above_hull_meV_per_atom": 0, "magnetic_order": "none"}, "notes_on_the_results": {"notes": ["The density has maxima away from the nuclei, whose 0.04 electrons per formula unit belong to no atom.", "The basins leave out 3% of the cell, where the density is under 0.001 electrons per bohr³ or belongs to no atom."]}, "run_times": {"this_property": ["Our DFT code, r²SCAN single point with Bader charges (1 atom, 13×13×13 k-mesh): 4 s on 4 vCPUs (AMD EPYC)."]}}